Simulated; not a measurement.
{"formula": "Pd2PtBi6", "space_group": "P-31m", "property": "plasma frequency and Fermi velocity", "method": {"name": "r²SCAN+rVV10", "program": "The DFT code and BoltzTraP2 26.3.1", "known_error": "In our tests on 28 metals, its plasma frequencies missed the measured ones by 13% in the median and were mostly too high, most of all in the magnets Fe and FeSn, at 1.7 and 2.6 times the measured."}, "notes": ["BoltzTraP2 interpolated the bands from 1963 irreducible k-points. The sums over the Fermi surface are at 300 K, without spin–orbit coupling. The plasma frequency is Drude's, unscreened. All electrons are taken to have one mean free path λ, which isn't calculated. Correlations that make electrons heavier are left out."], "values": {"plasma_frequency_eV": 4.25, "rms_fermi_velocity_1e5_m_per_s": 6.05, "resistivity_times_mean_free_path_1e-16_ohm_m2": 17.9, "lowest_plasma_frequency_eV": 4.19, "highest_plasma_frequency_eV": 4.38, "resistivity_times_mean_free_path_along_best_axis_1e-16_ohm_m2": 17.3, "resistivity_times_mean_free_path_along_worst_axis_1e-16_ohm_m2": 18.3}, "structure": {"cell": {"a": 7.055, "c": 5.555}, "sites": [["Pd", "2c", "1/3", "2/3", 0], ["Pt", "1b", 0, 0, 0.5], ["Bi", "6k", 0.3547, 0, 0.2756]], "relaxed_in": "r²SCAN+rVV10", "starting_structure": "a calculated one from the Alexandria database"}, "ground_state": {"method": "r²SCAN+rVV10", "program": "dft", "energy_above_hull_meV_per_atom": 68, "magnetic_order": "none"}, "notes_on_the_results": {"notes": ["The plasma frequency is 4.19 eV in the ab plane and 4.38 along c, with a root mean square of 4.25. On their own k-mesh, these sums have 0.50 states per eV and atom at the Fermi level.", "The resistivity times λ is 18.3 × 10⁻¹⁶ Ω m² in the ab plane and 17.3 along c, with a harmonic mean of 17.9."]}, "run_times": {"this_property": ["r²SCAN+rVV10 single point with band energies, 10 runs (9 atoms, 252 k-points): from 9 s (bands at 138 k-points) to 32 s (bands at 320 k-points) on 16 vCPUs, summing to 3.5 min.", "BoltzTraP2, band interpolation and Boltzmann transport, 5 runs (9 atoms, 6 bands): from 7 s (138 irreducible k-points) to 26 s (1,963 irreducible k-points) on 4 vCPUs (AMD EPYC), summing to 58 s.", "Together these used 59 vCPU-minutes."]}}